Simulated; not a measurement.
{"material": "amorphous SiO₂/largely crystalline HfO₂ with an oxide layer of 75% Mo and 25% Ba", "family": "dipole layers between amorphous silica and largely crystalline hafnia", "design": {"dopant": "Mo", "codopant": "Ba", "share": 25}, "added_cations_1e14_per_cm2": {"Ba": 1.81, "Mo": 5.44}, "method": "Learned potentials made this structure. NEP89 quenched the two films, and PET-MAD relaxed them, and then, with every mass set to 25 u, melted the middle of the stack at 5000 K, held it at 3200 K for 4.5 ps, cooled it to 1400 K in 9 ps and then to 100 K, and relaxed it. r²SCAN at 500 eV (PAW, Γ point, dipole correction) then relaxed it for up to 12 steps, towards 0.12 eV/Å. Atoms tagged 0 stayed where the potentials put them, and those tagged 2 moved as one body. The undoped stacks' and crystalline oxides' values were calculated beforehand in the DFT code, with the same PAW files. A threshold shift is the vacuum step of a blank, which is the same stack with a layer of HfO₂, less this stack's.", "check_against_measurements": "This method missed its check: for six elements, differences between mean shifts were 0.32 V off, where 0.25 was allowed and predicting no change gives 0.44. That supports a large change's direction, and not its size. The other quantities are unchecked. No measured shift was compared for Ba. No measured shift was compared for Mo.", "limits": "There is no silicon channel, gate metal or fixed charge, and the layer was put at the interface by hand. The potentials have no explicit long-range electrostatics. PET-MAD's energies favour large dipoles more than r²SCAN's do, so it probably exaggerates differences between layers. The slab's free faces can set its gap. The melt's height is fixed by an assumed volume for each oxide, which the added thickness mostly repeats.", "note": "This is one small glass. Its step scatters from glass to glass by 0.6 to 1.2 V, depending on the layer, so only the mean of many is a prediction. A state's shares are as the DFT code divides it among the atoms, and another division would give other shares.", "zero_of_the_shifts": "The blank only adds HfO₂ to HfO₂, which should shift nothing, yet its vacuum step lies 0.26 ± 0.05 V from that of the stack with no layer, for an unknown cause. So the zero of these shifts is unsure by about that much, and those from the blank were mostly more negative than the measured ones.", "threshold_shift_of_all_cells_V": {"mean": -0.727, "standard_error": 0.089, "cells": 125, "mean_from_the_stack_with_no_layer": -0.458}, "r2SCAN": {"vacuum_step_hafnia_less_silica_eV": -1.033, "slab_gap_eV": 2.599, "highest_filled_state_shares": {"O": 0.94, "Si": 0.0, "Hf": 0.05, "Mo": 0.0, "Ba": 0.0}, "lowest_empty_state_shares": {"O": 0.38, "Si": 0.02, "Hf": 0.02, "Mo": 0.59, "Ba": 0.0}, "threshold_shift_V": 0.035, "largest_force_left_eV_per_angstrom": 0.332, "dopants": {"Ba": {"effective_coordination_number": 6.31, "oxygen_bond_angstrom": 2.766, "share_of_its_oxygens_on_Si": 0.42, "share_of_its_oxygens_on_Hf": 0.0}, "Mo": {"effective_coordination_number": 3.95, "oxygen_bond_angstrom": 1.779, "share_of_its_oxygens_on_Si": 0.09, "share_of_its_oxygens_on_Hf": 0.48}}, "Si_O_Si_bridges": 46, "oxygens_on_one_Si": 4, "O_O_bonds": 0}, "structure_from_the_learned_potentials": {"cell_angstrom": [10.5, 10.5, 31.0], "elements": "O O Si Si Si Si O Si O O O Si O O O O O O O O Si Si Si Si O O O O O O O Si O O O O O O Si O Si O O O Si Si Si Si O O Si Si Si O O O Si O O O O O O Si Si Si O O O O O O Hf O O O Hf O Hf O O Hf Hf O Hf O O O O Hf O Hf Hf O O O O O O O O O O O O O O O O Hf O O Hf Hf O Hf O O O O Hf Hf Hf O Hf Hf Hf Hf O O O O O O Hf O O O O Hf Hf O O Hf O Mo O O Mo Mo O O Ba O Mo Ba Mo O O O O O O O O O O O O Mo O O", "tags": "0100001111100111010100100100001000100110110110111110111110110001001100001121112222212221222111221122212121111112122221121212122112112221121121211111111111111111111111111111", "positions_angstrom": [[1.488, 1.186, 7.191], [3.611, 1.482, 10.058], [5.208, 3.607, 6.535], [2.001, 6.512, 8.756], [0.108, 1.765, 7.886], [2.524, 10.424, 6.965], [0.176, 3.643, 11.418], [8.104, 1.046, 12.355], [3.299, 3.435, 11.685], [4.173, 1.203, 12.659], [7.155, 2.36, 12.3], [10.142, 4.735, 8.185], [2.964, 9.984, 8.484], [9.504, 8.62, 10.71], [4.74, 9.697, 10.46], [6.732, 1.765, 17.05], [0.076, 7.246, 5.392], [9.688, 8.073, 13.362], [6.92, 10.474, 6.404], [4.257, 7.772, 11.914], [5.449, 0.636, 6.738], [6.545, 5.991, 6.677], [4.126, 4.793, 11.75], [3.738, 6.014, 6.4], [5.057, 3.62, 8.152], [6.642, 3.834, 10.182], [7.717, 6.801, 5.921], [5.443, 2.107, 6.058], [2.614, 6.814, 5.567], [1.752, 9.341, 6.033], [2.372, 7.168, 10.13], [5.653, 4.68, 9.215], [9.348, 0.839, 7.376], [1.266, 7.563, 7.76], [6.825, 8.262, 10.877], [9.539, 5.99, 7.365], [3.376, 6.123, 7.985], [3.283, 9.995, 14.44], [9.604, 4.814, 11.073], [9.103, 8.836, 6.506], [4.578, 0.08, 13.78], [0.186, 1.732, 9.528], [10.342, 3.314, 7.405], [9.683, 1.358, 12.067], [6.885, 3.86, 11.779], [9.23, 7.217, 6.321], [3.223, 1.857, 11.573], [5.444, 8.808, 11.583], [4.542, 5.282, 10.241], [9.205, 4.602, 9.515], [0.293, 2.054, 11.123], [4.172, 0.146, 9.363], [2.749, 7.252, 11.689], [8.277, 4.692, 12.03], [10.277, 6.222, 11.462], [1.44, 8.104, 12.202], [10.284, 7.798, 11.928], [7.96, 9.428, 8.601], [1.652, 1.444, 11.778], [7.74, 0.107, 11.074], [6.523, 4.466, 6.109], [3.907, 4.44, 5.972], [3.986, 0.092, 6.218], [8.034, 9.22, 10.258], [1.427, 7.761, 6.143], [8.323, 10.082, 7.174], [5.58, 4.543, 12.49], [2.971, 5.78, 12.349], [5.176, 6.732, 6.21], [1.083, 5.178, 8.796], [6.45, 5.825, 8.327], [5.37, 0.556, 8.357], [2.517, 4.412, 19.988], [9.398, 2.773, 21.261], [7.516, 4.171, 23.786], [2.291, 1.422, 19.501], [5.858, 9.704, 20.105], [5.726, 6.041, 21.851], [7.517, 7.952, 25.165], [0.522, 6.705, 23.584], [4.017, 4.177, 23.796], [5.767, 5.287, 24.069], [4.015, 7.955, 25.171], [4.59, 6.63, 17.09], [5.767, 0.043, 24.078], [0.517, 4.176, 23.795], [9.266, 1.406, 25.558], [0.272, 8.534, 16.235], [2.266, 1.411, 25.565], [4.016, 2.707, 25.189], [5.767, 1.408, 25.556], [0.513, 6.519, 21.478], [9.028, 9.594, 20.451], [1.213, 7.991, 19.077], [2.267, 9.103, 25.602], [2.267, 3.855, 25.608], [5.608, 0.826, 14.84], [0.012, 2.699, 18.865], [9.263, 3.851, 25.607], [0.52, 9.43, 23.786], [4.009, 1.458, 23.602], [7.569, 0.401, 19.924], [2.265, 6.66, 25.549], [4.224, 3.338, 19.938], [7.515, 1.453, 23.6], [3.61, 6.041, 19.794], [9.552, 7.805, 21.156], [9.061, 8.913, 18.489], [7.697, 5.835, 19.526], [7.59, 6.666, 21.407], [8.093, 0.53, 13.886], [4.005, 6.706, 23.585], [0.616, 1.594, 21.427], [0.519, 7.953, 25.17], [5.769, 9.099, 25.597], [2.267, 0.049, 24.083], [7.517, 9.426, 23.779], [1.954, 7.986, 21.538], [9.169, 5.398, 21.888], [4.015, 9.43, 23.786], [2.236, 9.482, 20.246], [0.517, 2.706, 25.19], [4.159, 1.875, 21.444], [9.268, 6.656, 25.537], [9.113, 4.135, 19.722], [9.267, 5.287, 24.069], [2.266, 5.293, 24.074], [3.88, 6.927, 21.484], [5.754, 0.252, 21.933], [5.77, 3.853, 25.608], [5.804, 2.8, 21.966], [2.363, 0.296, 21.881], [5.765, 6.659, 25.536], [0.518, 1.458, 23.603], [7.517, 2.704, 25.186], [9.936, 6.301, 17.627], [9.208, 0.358, 22.026], [9.266, 9.096, 25.595], [0.489, 5.117, 20.012], [7.458, 1.8, 21.489], [9.268, 0.043, 24.078], [1.954, 6.272, 15.83], [7.515, 6.7, 23.582], [5.68, 2.719, 18.614], [7.334, 3.041, 19.775], [10.034, 2.714, 17.062], [9.143, 1.396, 16.167], [7.225, 8.594, 21.1], [7.245, 0.717, 15.684], [2.725, 0.995, 17.857], [1.264, 1.222, 16.866], [2.346, 5.493, 21.942], [9.89, 6.094, 14.972], [2.153, 2.902, 21.482], [3.254, 5.41, 16.595], [0.794, 10.218, 14.294], [6.289, 6.399, 17.984], [0.384, 10.422, 20.17], [7.299, 9.668, 16.302], [4.082, 1.978, 17.299], [0.382, 3.653, 15.889], [5.65, 9.604, 12.966], [8.755, 3.848, 17.551], [3.03, 9.766, 18.198], [6.096, 8.005, 18.8], [5.812, 4.605, 17.995], [4.158, 8.789, 20.668], [4.951, 0.976, 19.647], [7.374, 6.595, 16.7], [10.413, 7.942, 17.839], [3.914, 4.368, 15.44], [2.508, 4.398, 17.925]]}, "structure_after_r2SCAN": {"cell_angstrom": [10.5, 10.5, 31.0], "elements": "O O Si Si Si Si O Si O O O Si O O O O O O O O Si Si Si Si O O O O O O O Si O O O O O O Si O Si O O O Si Si Si Si O O Si Si Si O O O Si O O O O O O Si Si Si O O O O O O Hf O O O Hf O Hf O O Hf Hf O Hf O O O O Hf O Hf Hf O O O O O O O O O O O O O O O O Hf O O Hf Hf O Hf O O O O Hf Hf Hf O Hf Hf Hf Hf O O O O O O Hf O O O O Hf Hf O O Hf O Mo O O Mo Mo O O Ba O Mo Ba Mo O O O O O O O O O O O O Mo O O", "tags": "0100001111100111010100100100001000100110110110111110111110110001001100001121112222212221222111221122212121111112122221121212122112112221121121211111111111111111111111111111", "positions_angstrom": [[1.488, 1.186, 7.191], [3.647, 1.458, 10.115], [5.208, 3.607, 6.535], [2.001, 6.512, 8.756], [0.108, 1.765, 7.886], [2.524, 10.424, 6.965], [0.185, 3.614, 11.408], [8.085, 1.006, 12.261], [3.363, 3.378, 11.781], [4.149, 1.094, 12.72], [7.166, 2.342, 12.254], [10.142, 4.735, 8.185], [2.964, 9.984, 8.484], [9.525, 8.6, 10.662], [4.74, 9.623, 10.395], [6.89, 1.252, 17.053], [0.076, 7.246, 5.392], [9.635, 8.03, 13.291], [6.92, 10.474, 6.404], [4.285, 7.681, 11.844], [5.449, 0.636, 6.738], [6.545, 5.991, 6.677], [4.141, 4.763, 11.777], [3.738, 6.014, 6.4], [5.057, 3.62, 8.152], [6.664, 3.846, 10.168], [7.717, 6.801, 5.921], [5.443, 2.107, 6.058], [2.614, 6.814, 5.567], [1.752, 9.341, 6.033], [2.364, 7.148, 10.134], [5.653, 4.68, 9.215], [9.348, 0.839, 7.376], [1.266, 7.563, 7.76], [6.853, 8.199, 10.816], [9.539, 5.99, 7.365], [3.376, 6.123, 7.985], [3.273, 9.692, 14.299], [9.622, 4.788, 11.059], [9.103, 8.836, 6.506], [4.562, -0.123, 13.74], [0.202, 1.718, 9.521], [10.342, 3.314, 7.405], [9.67, 1.315, 12.021], [6.905, 3.854, 11.763], [9.23, 7.217, 6.321], [3.241, 1.807, 11.634], [5.458, 8.726, 11.498], [4.522, 5.226, 10.248], [9.203, 4.587, 9.508], [0.305, 2.026, 11.118], [4.172, 0.146, 9.363], [2.75, 7.215, 11.69], [8.303, 4.673, 12.03], [10.301, 6.195, 11.42], [1.436, 8.072, 12.187], [10.284, 7.768, 11.887], [7.96, 9.428, 8.601], [1.657, 1.419, 11.784], [7.718, 0.093, 10.976], [6.523, 4.466, 6.109], [3.907, 4.44, 5.972], [3.986, 0.092, 6.218], [8.046, 9.184, 10.226], [1.427, 7.761, 6.143], [8.323, 10.082, 7.174], [5.621, 4.559, 12.486], [2.964, 5.742, 12.35], [5.176, 6.732, 6.21], [1.083, 5.178, 8.796], [6.45, 5.825, 8.327], [5.37, 0.556, 8.357], [2.756, 3.979, 19.849], [9.739, 2.426, 20.959], [7.796, 3.79, 23.624], [2.142, 1.819, 19.173], [6.11, 9.382, 19.978], [6.001, 5.695, 21.674], [7.797, 7.571, 25.003], [0.802, 6.324, 23.421], [4.297, 3.796, 23.633], [6.048, 4.906, 23.907], [4.295, 7.574, 25.008], [4.755, 6.338, 16.879], [6.047, -0.338, 23.915], [0.797, 3.795, 23.633], [9.547, 1.025, 25.396], [0.359, 8.199, 16.012], [2.546, 1.03, 25.403], [4.297, 2.326, 25.027], [6.047, 1.027, 25.393], [0.753, 6.094, 21.326], [9.328, 9.254, 20.271], [1.567, 7.658, 18.765], [2.547, 8.722, 25.44], [2.547, 3.474, 25.446], [5.57, 0.524, 14.882], [-0.052, 2.562, 18.326], [9.543, 3.47, 25.445], [0.8, 9.049, 23.623], [4.289, 1.076, 23.44], [7.84, 0.061, 19.779], [2.545, 6.279, 25.386], [4.514, 3.012, 19.872], [7.795, 1.072, 23.438], [3.874, 5.633, 19.612], [9.857, 7.43, 20.897], [9.376, 8.607, 18.322], [7.922, 5.496, 19.355], [7.855, 6.324, 21.222], [7.991, 0.364, 13.724], [4.285, 6.325, 23.422], [0.935, 1.254, 21.298], [0.799, 7.572, 25.008], [6.049, 8.718, 25.435], [2.547, -0.332, 23.921], [7.797, 9.045, 23.617], [2.188, 7.562, 21.329], [9.417, 5.046, 21.738], [4.295, 9.049, 23.623], [2.487, 9.07, 20.091], [0.797, 2.325, 25.028], [4.486, 1.534, 21.36], [9.548, 6.275, 25.375], [9.309, 3.851, 19.442], [9.547, 4.906, 23.907], [2.546, 4.912, 23.912], [4.14, 6.526, 21.286], [6.007, -0.133, 21.788], [6.05, 3.472, 25.446], [6.16, 2.429, 21.817], [2.666, -0.074, 21.663], [6.045, 6.278, 25.374], [0.799, 1.077, 23.44], [7.797, 2.323, 25.024], [10.104, 5.951, 17.498], [9.5, 0.018, 21.858], [9.546, 8.715, 25.433], [0.731, 4.702, 19.856], [7.824, 1.465, 21.312], [9.548, -0.338, 23.916], [1.98, 6.074, 15.83], [7.795, 6.318, 23.419], [5.89, 2.391, 18.507], [7.599, 2.702, 19.585], [9.909, 2.587, 16.596], [9.192, 1.077, 15.845], [7.525, 8.26, 20.92], [7.282, 0.349, 15.549], [2.718, 1.065, 17.681], [1.427, 1.192, 16.475], [2.608, 5.099, 21.765], [9.733, 5.934, 14.817], [2.502, 2.515, 21.479], [3.329, 5.17, 16.429], [0.799, 10.096, 14.24], [6.406, 6.081, 17.785], [0.697, 10.127, 20.004], [7.453, 9.245, 16.005], [4.221, 1.832, 17.182], [0.253, 3.49, 15.378], [5.673, 9.511, 12.877], [8.606, 3.658, 17.052], [2.98, 9.868, 18.161], [6.303, 7.655, 18.664], [5.98, 4.286, 17.868], [4.411, 8.396, 20.466], [5.138, 0.639, 19.53], [7.503, 6.286, 16.51], [10.674, 7.585, 17.636], [3.849, 4.185, 15.156], [2.69, 4.1, 17.746]]}, "run_times": ["melt and quench of 2 cells with the learned potential PET-MAD, 64 runs (172 atoms): 2,215 to 5,011 s each on 4 vCPUs (AMD EPYC, Intel Xeon).", "r²SCAN relaxation, 128 runs (172 atoms): 112 to 2,247 s each on 16 vCPUs (AMD EPYC, Intel Xeon).", "HSE06 single point, 4 runs (172 atoms): 556 to 752 s each on 16 vCPUs (AMD EPYC, Intel Xeon)."]}